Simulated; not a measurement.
{"formula": "Pd2NiAl", "space_group": "Fmmm", "property": "relaxed structure and formation energy", "method": {"name": "r²SCAN", "program": "dft", "known_error": "On magnetic metals in our tests, it missed measured formation enthalpies by 0.08 eV per atom and volumes by 2% on average. Its competing phases and elements may have used any of our builds. Put on one zero, their energies agreed within 0.13 meV per atom in nine of ten, but about one magnetic run in fifty ended in another state."}, "notes": ["A learned potential took the relaxation's first steps, and DFT finished it. No distortion of lower symmetry was looked for, except any that an order of spins or orbitals brings, so the crystal may be unstable against one.", "The hull is built from a list of measured and predicted phases of these elements, in the same method. Most of those were relaxed by a learned potential and then loosely by DFT, which in a few left the potential's cell as it was.", "In our tests the cohesive energies of 22 transition metals missed by 0.4 eV per atom on average, and a compound carries its elements' errors in proportion.", "The states at the Fermi level are averaged over about 0.1 eV.", "A label such as Pd1 counts that element's sites, in the structure's order.", "The formation energy is relative to fcc Pd (ferromagnetic in r²SCAN, unlike the real metal; the moments lower that metal by about 10 meV per Pd atom), ferromagnetic fcc Ni and fcc Al.", "Our list of phases has no other structure of this formula, so none was compared.", "r²SCAN can give a metal moments that are too large, or that the real one lacks, and can choose the wrong order."], "caution": "Some of these results are doubtful; see the notes after them.", "values": {"formation_energy_eV_per_atom": -0.541, "energy_above_hull_meV_per_atom": 81, "cohesive_energy_eV_per_atom": 4.65, "band_gap_eV": 0.0, "states_at_fermi_level_per_eV_per_atom": 0.51, "unenhanced_sommerfeld_coefficient_mJ_per_K2_per_mol_of_atoms": 1.21, "density_g_per_cm3": 9.29, "volume_Å3_per_atom": 13.33, "magnetic_order": "antiferromagnetic", "kind_of_order_is_decided_in_this_method": false, "net_moment_μB_per_formula_unit": 0.0, "dimensions_of_bonding": 3, "is_polar": false, "nearest_neighbours_Å": {"Ni–Al": 2.51, "Pd–Al": 2.6}, "neighbours": {"Pd1": "4 Al at 2.61 Å, 4 Ni at 2.63 Å and 4 Pd at 2.80 Å [distorted cuboctahedron]", "Pd2": "4 Al (2 at 2.60 and 2 at 2.69 Å), 4 Ni (2 at 2.61 and 2 at 2.65 Å) and 5 Pd (4 at 2.80 and 1 at 2.88 Å)", "Ni": "4 Al (2 at 2.51 and 2 at 3.07 Å) and 8 Pd (2 at 2.61, 4 at 2.63 and 2 at 2.65 Å)", "Al": "4 Ni (2 at 2.51 and 2 at 3.07 Å) and 8 Pd (2 at 2.60, 4 at 2.61 and 2 at 2.69 Å)"}, "shortest_distances_of_other_pairs_Å": {"Al–Al": 3.45, "Ni–Ni": 3.46}, "lowest_mixture_of_other_formulas": [{"formula": "Pd2Al", "space_group": "Pnma", "share_of_atoms": 0.75, "formation_energy_eV_per_atom": -0.828, "structure_is_from": "the Materials Project"}, {"formula": "Ni", "share_of_atoms": 0.25}], "energy_above_that_mixture_meV_per_atom": 81}, "structure": {"cell": {"a": 6.858, "b": 7.847, "c": 7.929}, "sites": [["Pd", "8f", 0.25, 0.25, 0.25], ["Pd", "8g", 0.2099, 0, 0], ["Ni", "8h", 0, 0.2775, 0], ["Al", "8i", 0, 0, 0.2726]], "relaxed_in": "r²SCAN", "before_relaxation": {"source": "a calculated one from the Alexandria database", "space_group": "Fmmm", "cell": {"a": 6.925, "b": 7.947, "c": 7.988}, "sites": [["Pd", "8f", 0.25, 0.25, 0.25], ["Pd", "8g", 0.2087, 0, 0], ["Ni", "8h", 0, 0.279, 0], ["Al", "8i", 0, 0, 0.2734]]}}, "notes_on_the_results": {"notes": ["The magnetic order is undecided, since the lowest states are too close to rank with confidence."]}, "run_times": {"relaxation_and_ground_state": ["The learned potential PET-OMat, first guess at the structure, which DFT may not use (8 atoms): 8 s on 4 vCPUs (Intel Xeon).", "r²SCAN single point, 5 runs (8 atoms): from 10 s (432 k-points, light settings) to 33 s (432 k-points, spin-polarised, light settings) on 4 vCPUs (Intel Xeon), summing to 1.7 min.", "r²SCAN single point, 10 runs (spin-polarised): from 10 s (16 atoms, 216 k-points, light settings) to 86 s (32 atoms, 108 k-points, light settings) on 16 vCPUs, summing to 6.7 min.", "r²SCAN relaxation, 2 runs (spin-polarised, 5 steps): 17 s (8 atoms, 7×7×7 k-mesh) and 74 s (16 atoms, 500 k-points) on 16 vCPUs (Intel Xeon).", "r²SCAN single point (8 atoms, 432 k-points, spin-polarised, light settings): 4.9 min on 4 vCPUs (Intel Xeon).", "r²SCAN single point, 3 runs (16 atoms, 216 k-points, spin-polarised, light settings): 31 to 46 s each on 16 vCPUs (Intel Xeon), summing to 2.0 min.", "r²SCAN single point with band energies (16 atoms, 500 k-points, bands at 199 k-points, spin-polarised): 63 s on 16 vCPUs (Intel Xeon).", "Together these used 3.5 vCPU-hours."]}}